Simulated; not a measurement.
{"step": "CH3C(CH2)C(CH2)(CH3)O* + O* → CH3C(CH2)(O)C(CH2)CH2* + OH*", "face": "Ru(10-11)", "about": "Part of a network of reactions for the thermal atomic layer deposition of Ru on itself. The slab was cut from the crystal at rev-vdW-DF2's lattice (a = 2.711, c = 4.276 Å), and is 6.5 Å thick, with its lowest 50% of atoms held. In rev-vdW-DF2 its surface energy is 10% above that of the lowest face that was tried, (0001). In rev-vdW-DF2's tests of this slab with Cl, CO and an adatom, a finer k-mesh than the energies' moved an energy of adsorption by up to 0.02 eV (1.0%), a wider cell (where the site was the same) by 0.008 eV (0.4%), and more held layers by 0.09 eV (4.8%), where the percentages are of those energies' mean size.", "method": "Plane-wave PAW DFT in our DFT code. rev-vdW-DF2 made the structures and vibrations, from starts that learned potentials proposed, and r²SCAN+rVV10, optB88-vdW and RPBE are single points on those structures. optB88-vdW is close kin to rev-vdW-DF2, so their agreement shows little, and RPBE has no dispersion, so it binds large fragments too weakly. A star marks what is adsorbed. Each fragment is alone in its cell on a clean face, where a film that grows is crowded and rough. Energies are electronic, with no zero-point energy unless they say so. The slab is Ru56, with its lowest 28 atoms held, in a cell of 0.93 nm² by 25 Å, with a dipole correction. Its k-mesh is 2×2 shifted for structures and 3×3 for energies, which are extrapolated from a Gaussian smearing of 0.2 eV. Each energy had a search for lower electronic states. rev-vdW-DF2's also tested for a magnet, and the other methods have spin only where it found one. Wavenumbers are with the slab held still, so by the reduced mass the stretch of a bond to one of its atoms is too low, by up to about half where that atom is much the lighter. Reactants and products are each at their lowest found, and apart, from runs that aren't among those timed here. Atoms count as bonded within 1.22 times the sum of their covalent radii plus 0.1 Å, and hollows of different stacking aren't told apart.", "search": "The learned potential PET-MAD began 18 scans and 40 guesses with the bonds half made, and refined the lowest, which it also tried at 24 other places. Another learned potential climbed from 32 copies of the lowest tops. DFT tried 4 of the lowest paths, and a lower one may exist. Moves between sites and conformers are taken to be faster than the step. One calculator jumped between all these structures, which is the likely cause of any warning on its trajectory's energy.", "known_errors": ["Against 15 barriers of small molecules on Ru, Rh, Ir and NiAl, derived from measurements (three are those of functionals that match molecular beams, one of them RPBE), the mean absolute error was 0.41 eV (46% of the mean size) in rev-vdW-DF2, 0.50 (55%) in r²SCAN+rVV10, 0.35 (39%) in optB88-vdW and 0.16 (18%) in RPBE. On average rev-vdW-DF2 put the 7 from the gas 0.56 eV (77%) too low, the 5 splittings on the surface 0.29 eV (31%) too low and the 3 recombinations 0.28 eV (22%) too high. In rev-vdW-DF2, 29 differences between them of over 0.2 eV (0.87 on average) were 58% off, and 86% had the right sign. So rev-vdW-DF2 missed our pass mark (0.2 eV and 25%, with differences under 50% off and 85% right in sign). RPBE met it. Trends between faces are barely tested. No measured case had a halogen, a precursor or a large ligand, or was on Mo or a silicide.", "A random 162 steps were searched again on PET-MAD alone, about three times as hard and from another seed. In rev-vdW-DF2 its top was over 0.1 eV lower (about 14% of a typical barrier) in 24, and that much higher in 11. Only 10 of the lower ones were converged saddles that lead to the products, and those were at most 0.5 eV lower.", "As a test of the program alone, VASP made r²SCAN+rVV10 single points on the same structures for 1099 steps of smaller fragments without spin. Its barriers differed from our DFT code's by a mean 0.004 eV (0.6% of their mean size), and by at most 0.03."], "outcome": "The top is a saddle that was converged on DFT's forces, with a negative curvature along its mode. DFT relaxations from its two sides gave the structures before and after it. Those could stop at 0.05 eV/Å, so either may be a shelf and no true minimum.", "top_above_the_reactants_eV": {"rev-vdW-DF2": 1.44, "r²SCAN+rVV10": 1.47, "optB88-vdW": 1.51, "RPBE": 1.63, "range": "0.19 eV, 13% of their mean size (0.07 eV without RPBE)"}, "reaction_energy_eV": {"rev-vdW-DF2": 0.11, "r²SCAN+rVV10": 0.0, "optB88-vdW": 0.18, "RPBE": 0.29, "range": "0.29 eV, 200% of their mean size (0.18 eV without RPBE)", "signs": "too near zero to tell"}, "rates": {"about": "By transition-state theory, at kT/h over the highest in free energy of the top and the two sides, with no tunnelling, diffusion or count of equivalent paths. Where two fragments meet, a constant is per site, and is to be multiplied by both coverages. The adsorbate's atoms vibrate harmonically on a rigid slab, with imaginary modes and those under 50 cm⁻¹ raised to that, which understates the entropy of what is loosely bound.", "°C": [200, 300, 400], "forward": {"rev-vdW-DF2_zero_point_change_to_the_top_eV": -0.19, "rev-vdW-DF2_prefactor_over_the_top_at_300_°C_per_s": "7.0e+12", "log10_rate_constant_per_s": {"rev-vdW-DF2": [-0.5, 1.9, 3.6], "r²SCAN+rVV10": [-0.9, 1.6, 3.3], "optB88-vdW": [-1.3, 1.2, 3.0], "RPBE": [-2.5, 0.2, 2.1], "range": [2.0, 1.7, 1.5], "range_without_RPBE": [0.8, 0.7, 0.6]}}, "backward": {"rev-vdW-DF2_zero_point_change_to_the_top_eV": -0.16, "rev-vdW-DF2_prefactor_over_the_top_at_300_°C_per_s": "7.4e+12", "log10_rate_constant_per_s": {"rev-vdW-DF2": [0.4, 2.6, 4.2], "r²SCAN+rVV10": [-1.1, 1.3, 3.1], "optB88-vdW": [0.3, 2.5, 4.1], "RPBE": [0.2, 2.5, 4.1], "range": [1.5, 1.3, 1.1], "range_without_RPBE": [1.5, 1.3, 1.1]}}}, "in_rev-vdW-DF2": {"apart": {"CH3C(CH2)C(CH2)(CH3)O*": "C to 2 Ru (×2); C to 1 Ru; H to 1 Ru; O to 2 Ru", "O*": "O to 3 Ru", "CH3C(CH2)(O)C(CH2)CH2*": "C to 2 Ru (×2); C to 1 Ru (×2); H to 1 Ru; O to 2 Ru", "OH*": "O to 3 Ru"}, "along_the_path": {"before": {"eV_against_the_top_on_the_structures_mesh": -1.16, "parting_C5–H8_Å": 1.1, "forming_H8–O18_Å": 2.79, "bonded": "C to 2 Ru (×2); C to 1 Ru; H to 1 Ru; O to 2 Ru; O to 3 Ru"}, "top": {"eV_against_the_top_on_the_structures_mesh": 0.0, "parting_C5–H8_Å": 1.48, "forming_H8–O18_Å": 1.39, "bonded": "C to 2 Ru (×2); C to 1 Ru (×2); O to 2 Ru (×2)"}, "after": {"eV_against_the_top_on_the_structures_mesh": -0.69, "parting_C5–H8_Å": 2.2, "forming_H8–O18_Å": 0.98, "bonded": "C to 2 Ru (×2); C to 1 Ru (×2); O to 2 Ru (×2)"}}, "at_the_top": {"bonds_to_the_slab_Å": {"C1–Ru(s)": [2.29, 2.34], "C4–Ru(s)": [2.08], "C5–Ru(s)": [2.3], "C10–Ru(s)": [2.13, 2.51], "O17–Ru(s)": [2.02, 2.31], "O18–Ru(s)": [2.01, 2.02]}, "own_bonds_Å": {"C1–C4": 1.46, "C4–C5": 1.47, "C4–C9": 1.55, "C9–C10": 1.54, "C10–H11": 1.15, "C9–C13": 1.53, "C9–O17": 1.45}, "bader_charge_e": -1.67, "bader_charges_e": {"C1": -0.24, "C4": -0.1, "C5": -0.21, "C9": 0.5, "C10": -0.23, "C13": 0.02, "O17": -0.97, "O18": -0.92}, "work_function_eV": {"clean": 5.2, "with_it": 4.25}, "d_band_centre_of_the_bonded_atoms_when_clean_eV": -1.38, "largest_move_of_a_slab_atom_Å": 0.22, "wavenumbers_cm-1": "1456i 121 123 150 186 221 225 238 289 302 335 348 373 402 425 452 491 536 553 580 594 638 690 695 787 813 884 911 941 961 978 1027 1068 1096 1126 1168 1206 1254 1281 1335 1341 1362 1405 1424 1433 2488 2801 2935 2937 2957 3003 3015 3017 3040", "structure_Å": "C1 0.00 0.00 1.97; H2 0.97 -0.07 2.48; H3 -0.63 -0.91 2.07; C4 -0.72 1.26 2.10; C5 0.19 2.40 2.31; H6 0.98 2.22 3.06; H7 -0.27 3.39 2.45; H8 1.39 2.55 1.45; C9 -2.26 1.33 2.26; C10 -2.79 2.66 1.71; H11 -3.91 2.66 1.95; H12 -2.43 3.53 2.29; C13 -2.63 1.12 3.74; H14 -2.24 0.15 4.09; H15 -2.21 1.92 4.36; H16 -3.72 1.11 3.84; O17 -2.84 0.23 1.53; O18 2.73 2.84 1.23; Ru(s) 0.15 1.46 0.21; Ru(s) 0.16 -1.28 0.02; Ru(s) -2.12 2.87 -0.30; Ru(s) -4.68 2.87 0.08; Ru(s) -2.11 0.12 -0.35; Ru(s) -4.67 0.09 0.11; Ru(s) 2.81 4.23 -0.21; Ru(s) 2.84 1.44 -0.22"}}, "run_times": ["a search for a fragment's poses with the learned potential PET-MAD (73 atoms): 614 s on 16 vCPUs (AMD EPYC).", "a search for a step's saddles with the learned potential PET-MAD (74 atoms): 1,031 s on 16 vCPUs (AMD EPYC).", "rev-vdW-DF2 search for a saddle and its ends in our DFT code, with the learned potential PET-MAD choosing the steps, 2 runs (74 atoms): 950 to 1,848 s each on 16 vCPUs (Intel Xeon).", "rev-vdW-DF2 relaxation of a slab in our DFT code (56 atoms): 27 s on 16 vCPUs (AMD EPYC).", "rev-vdW-DF2 single point on a slab in our DFT code, with a search for lower electronic states, 3 runs (56 to 74 atoms): 19 to 481 s each on 16 vCPUs (AMD EPYC, Intel Xeon).", "r²SCAN+rVV10 single point on a slab in our DFT code, with a search for lower electronic states, 2 runs (56 to 74 atoms): 107 to 193 s each on 16 vCPUs (AMD EPYC, Intel Xeon).", "optB88-vdW single point on a slab in our DFT code, with a search for lower electronic states, 2 runs (56 to 74 atoms): 43 to 68 s each on 16 vCPUs (AMD EPYC, Intel Xeon).", "RPBE single point on a slab in our DFT code, with a search for lower electronic states, 2 runs (56 to 74 atoms): 29 to 44 s each on 16 vCPUs (AMD EPYC, Intel Xeon).", "searches for saddles and their ends with a learned potential, and not DFT (74 atoms): 21 s on one shared H100.", "rev-vdW-DF2 force constants of an adsorbate by finite differences in our DFT code, 3 runs (74 atoms): 388 to 646 s each on 16 vCPUs (AMD EPYC, Intel Xeon)."]}